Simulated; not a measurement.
{"material": "monolayer SnSe₂ on Ti(10-10)", "family": "contacts to monolayer semiconductors", "design": {"channel": "SnSe2", "contact": "Ti", "face": "(10-10)"}, "system": "monolayer SnSe₂ on Ti(10-10)", "channel": "SnSe₂", "contact": "Ti", "contact_structure": "hcp", "contact_face": "(10-10)", "method": "One unstrained sheet on a slab of the contact, relaxed in r²SCAN+rVV10 by our DFT code, with 0.1 eV of Gaussian smearing, from a structure that the learned potential PET-MAD had chosen and relaxed. The free sheet's HSE06 band edges, with spin–orbit shifts from r²SCAN in VASP, are placed by the electrostatic potential at the sheet's innermost atoms. The values are the cells' weighted mean.", "check_against_measurements": {"summary": "Against published spectra of 18 monolayers on clean conductors (such as those of Bruix et al.), hole barriers were 0.20 eV off (root mean square, and 0.64 at worst), and the change from one channel to another 0.13 eV off, while three monolayer transistors' electron barriers (Xing et al. and Liu et al.) were 0.16 to 0.63 eV under the calculated ones. The change from one contact to another is much less sure: in those spectra it was 0.23 eV off, no better than predicting no change (0.20), and in devices, mostly of thicker flakes that were calculated as one sheet, it was 0.34 eV off against 0.42, a gain that rests on one laboratory's series, with only 5 of 14 large calculated changes measured at half their size or more. One more measured contact gave no result, as its relaxation didn't settle. A later comparison, with one spectrum each of MoSSe, WSSe, PtTe₂, phosphorene, arsenene and PbI₂ (such as that of Sakano et al.), was worse: their hole barriers were 0.38 eV off (0.73 for phosphorene), and a change of channel 0.41 eV, against 0.73 for predicting none. Beyond those, only the dichalcogenides of Mo and W, PtSe₂, InSe and GaSe were compared. The other properties, the metallic compounds and most of the other contacts weren't.", "properties": {"electron barrier": {"bar": "missed, with an error of 0.23 eV in a change of contact in spectra, against 0.20 for predicting no change, though it met the bar in devices and, over all the spectra, for a change of channel", "least_change_taken_as_resolved": "0.45 eV"}, "hole barrier": {"bar": "missed, with an error of 0.23 eV in a change of contact in spectra, against 0.20 for predicting no change, though it met the bar in devices and, over all the spectra, for a change of channel", "least_change_taken_as_resolved": "0.45 eV"}}, "failed": {"a barrier's change between two contacts, against spectra": "an error in a change of 0.23 eV, against a bar of 0.40 and 0.20 for predicting no change, though it beat that against devices"}}, "limits": "This is an ideal, clean and static contact to an undoped sheet, unlike a metal that is evaporated straight onto one. The free sheet's edges are moved rigidly, which leaves out the contact's screening of the gap and the mixing of their states. Barriers read from transistors can be far lower. Only pure Fe, Co and Ni have spin, and no charge density wave is looked for, though a contact's free top layer can relax into one. The sheet can shift one thin slab's work function by up to about 0.3 eV.", "caution": "Some of these results are doubtful; see the notes after them.", "definitions": "The electron barrier is the sheet's conduction edge less the Fermi level, and the hole barrier the Fermi level less its valence edge. The spacing is between the two facing planes of atoms. The work of separation parts the two without letting either relax.", "free_sheet": {"structure": "1T", "lattice_A": [3.816, 3.816], "ionisation_energy_eV": 6.482, "electron_affinity_eV": 5.047}, "values": {"electron_barrier_eV": 0.524, "hole_barrier_eV": 0.911, "work_function_of_slab_underside_eV": 4.016, "vacuum_level_change_on_adding_sheet_eV": 1.538, "rigid_work_of_separation_J_per_m2": 7.14, "spacing_between_outer_planes_A": 1.282}, "cells": [{"contact_thickness": "8 planes", "contact_strains": [0.0247, 0.0099], "area_A2": 126.12, "weight": 0.5, "values": {"electron_barrier_eV": 0.526, "hole_barrier_eV": 0.909, "work_function_of_slab_underside_eV": 3.994, "vacuum_level_change_on_adding_sheet_eV": 1.561, "rigid_work_of_separation_J_per_m2": 7.144, "spacing_between_outer_planes_A": 1.278}, "largest_force_eV_per_A": 0.027, "structure_from_learned_potential": {"cell_A": [[-7.632, 0.0, 0.0], [-1.908, -16.525, 0.0], [0.0, 0.0, 28.856]], "symbols": ["Sn", "Se", "Se", "Sn", "Se", "Se", "Sn", "Se", "Se", "Sn", "Se", "Se", "Sn", "Se", "Se", "Sn", "Se", "Se", "Sn", "Se", "Se", "Sn", "Se", "Se", "Sn", "Se", "Se", "Sn", "Se", "Se", "Ti", "Ti", "Ti", "Ti", "Ti", "Ti", "Ti", "Ti", "Ti", "Ti", "Ti", "Ti", "Ti", "Ti", "Ti", "Ti", "Ti", "Ti", "Ti", "Ti", "Ti", "Ti", "Ti", "Ti", "Ti", "Ti", "Ti", "Ti", "Ti", "Ti", "Ti", "Ti", "Ti", "Ti", "Ti", "Ti", "Ti", "Ti", "Ti", "Ti", "Ti", "Ti", "Ti", "Ti", "Ti", "Ti", "Ti", "Ti", "Ti", "Ti", "Ti", "Ti", "Ti", "Ti", "Ti", "Ti", "Ti", "Ti", "Ti", "Ti", "Ti", "Ti", "Ti", "Ti", "Ti", "Ti", "Ti", "Ti", "Ti", "Ti", "Ti", "Ti"], "positions_A": [[-14.119, -28.025, 19.884], [-14.087, -26.091, 21.822], [-12.086, -27.891, 16.548], [-10.233, -28.084, 19.862], [-10.3, -26.139, 21.748], [-7.972, -27.04, 16.464], [-12.216, -25.06, 20.178], [-12.204, -22.721, 21.505], [-10.358, -24.511, 16.58], [-14.249, -21.737, 20.052], [-14.146, -19.411, 21.413], [-12.0, -21.56, 17.046], [-8.361, -24.935, 20.326], [-8.386, -22.721, 21.856], [-6.396, -23.967, 16.822], [-10.162, -21.804, 20.015], [-10.339, -19.425, 21.273], [-8.335, -20.447, 16.36], [-12.297, -18.417, 19.719], [-12.235, -16.148, 21.186], [-10.823, -18.25, 16.26], [-8.379, -18.318, 19.802], [-8.442, -16.13, 21.371], [-6.013, -16.684, 16.272], [-10.272, -15.094, 19.67], [-10.286, -12.862, 21.169], [-8.548, -14.542, 16.376], [-6.567, -15.061, 19.718], [-6.444, -12.873, 21.27], [-5.002, -13.494, 17.179], [-0.752, -10.406, 15.224], [-4.464, -14.832, 15.273], [-0.59, -5.576, 15.479], [-3.626, -9.305, 15.42], [-6.764, -12.869, 15.525], [-0.025, 0.045, 15.11], [-2.842, -3.538, 15.231], [-6.309, -7.861, 15.23], [-5.356, -1.93, 15.134], [-9.507, -13.32, 14.428], [-2.683, -0.906, 14.265], [-8.991, -8.01, 14.126], [-4.189, -12.102, 14.755], [-7.114, -15.46, 14.32], [-7.81, -2.914, 14.303], [-3.322, -6.383, 14.784], [-5.997, -10.228, 13.995], [-5.422, -4.882, 14.306], [-7.738, -11.934, 12.787], [-3.074, -15.606, 12.787], [-7.102, -6.426, 12.787], [-2.438, -10.098, 12.787], [-5.406, -13.77, 12.787], [-6.466, -0.918, 12.787], [-1.802, -4.59, 12.787], [-4.77, -8.262, 12.787], [-4.134, -2.754, 12.787], [-8.056, -14.688, 11.862], [-1.484, -1.836, 11.862], [-7.42, -9.18, 11.862], [-2.756, -12.852, 11.862], [-3.816, 0.0, 11.862], [-6.784, -3.672, 11.862], [-2.12, -7.344, 11.862], [-5.088, -11.016, 11.862], [-4.452, -5.508, 11.862], [-6.572, -12.852, 10.172], [-1.908, -16.525, 10.172], [-5.936, -7.344, 10.172], [-1.272, -11.016, 10.172], [-4.24, -14.688, 10.172], [-5.3, -1.836, 10.172], [-0.636, -5.508, 10.172], [-3.604, -9.18, 10.172], [-2.968, -3.672, 10.172], [-6.89, -15.606, 9.357], [-7.95, -2.754, 9.357], [-6.254, -10.098, 9.357], [-9.222, -13.77, 9.357], [-2.65, -0.918, 9.357], [-5.618, -4.59, 9.357], [-8.586, -8.262, 9.357], [-3.922, -11.934, 9.357], [-3.286, -6.426, 9.357], [-5.406, -13.77, 7.78], [-6.466, -0.918, 7.78], [-4.77, -8.262, 7.78], [-7.738, -11.934, 7.78], [-3.074, -15.606, 7.78], [-4.134, -2.754, 7.78], [-7.102, -6.426, 7.78], [-2.438, -10.098, 7.78], [-1.802, -4.59, 7.78], [-3.816, 0.0, 7.0], [-6.784, -3.672, 7.0], [-5.088, -11.016, 7.0], [-8.056, -14.688, 7.0], [-1.484, -1.836, 7.0], [-4.452, -5.508, 7.0], [-7.42, -9.18, 7.0], [-2.756, -12.852, 7.0], [-2.12, -7.344, 7.0]]}, "structure_after_dft": {"cell_A": [[-7.632, 0.0, 0.0], [-1.908, -16.525, 0.0], [0.0, 0.0, 28.856]], "symbols": ["Sn", "Se", "Se", "Sn", "Se", "Se", "Sn", "Se", "Se", "Sn", "Se", "Se", "Sn", "Se", "Se", "Sn", "Se", "Se", "Sn", "Se", "Se", "Sn", "Se", "Se", "Sn", "Se", "Se", "Sn", "Se", "Se", "Ti", "Ti", "Ti", "Ti", "Ti", "Ti", "Ti", "Ti", "Ti", "Ti", "Ti", "Ti", "Ti", "Ti", "Ti", "Ti", "Ti", "Ti", "Ti", "Ti", "Ti", "Ti", "Ti", "Ti", "Ti", "Ti", "Ti", "Ti", "Ti", "Ti", "Ti", "Ti", "Ti", "Ti", "Ti", "Ti", "Ti", "Ti", "Ti", "Ti", "Ti", "Ti", "Ti", "Ti", "Ti", "Ti", "Ti", "Ti", "Ti", "Ti", "Ti", "Ti", "Ti", "Ti", "Ti", "Ti", "Ti", "Ti", "Ti", "Ti", "Ti", "Ti", "Ti", "Ti", "Ti", "Ti", "Ti", "Ti", "Ti", "Ti", "Ti", "Ti"], "positions_A": [[-14.099, -28.048, 19.864], [-14.069, -26.073, 21.752], [-12.059, -28.01, 16.504], [-10.206, -28.149, 19.813], [-10.285, -26.163, 21.662], [-7.946, -27.038, 16.462], [-12.193, -25.038, 20.111], [-12.174, -22.721, 21.494], [-10.44, -24.502, 16.616], [-14.22, -21.742, 20.021], [-14.134, -19.423, 21.408], [-12.117, -21.574, 17.053], [-8.353, -24.945, 20.232], [-8.367, -22.753, 21.805], [-6.483, -24.042, 16.956], [-10.138, -21.798, 19.984], [-10.293, -19.432, 21.281], [-8.375, -20.483, 16.327], [-12.267, -18.436, 19.733], [-12.225, -16.178, 21.224], [-10.885, -18.329, 16.25], [-8.354, -18.336, 19.77], [-8.432, -16.14, 21.322], [-5.986, -16.623, 16.279], [-10.305, -15.127, 19.653], [-10.266, -12.894, 21.164], [-8.552, -14.562, 16.38], [-6.528, -15.068, 19.718], [-6.422, -12.884, 21.284], [-5.078, -13.442, 17.133], [-0.757, -10.335, 15.277], [-4.452, -14.774, 15.218], [-0.66, -5.574, 15.471], [-3.683, -9.358, 15.55], [-6.845, -12.828, 15.493], [-0.069, 0.031, 15.176], [-2.91, -3.604, 15.174], [-6.371, -7.804, 15.281], [-5.334, -1.94, 15.224], [-9.621, -13.274, 14.504], [-2.704, -0.902, 14.259], [-9.024, -7.98, 14.118], [-4.322, -12.056, 14.785], [-7.146, -15.475, 14.316], [-7.818, -2.9, 14.276], [-3.426, -6.452, 14.909], [-6.138, -10.115, 13.998], [-5.413, -4.832, 14.25], [-7.738, -11.934, 12.788], [-3.074, -15.606, 12.788], [-7.102, -6.426, 12.788], [-2.438, -10.098, 12.788], [-5.406, -13.77, 12.788], [-6.466, -0.918, 12.788], [-1.802, -4.59, 12.788], [-4.77, -8.262, 12.788], [-4.134, -2.754, 12.788], [-8.056, -14.688, 11.853], [-1.484, -1.836, 11.853], [-7.42, -9.18, 11.853], [-2.756, -12.852, 11.853], [-3.816, 0.0, 11.853], [-6.784, -3.672, 11.853], [-2.12, -7.344, 11.853], [-5.088, -11.016, 11.853], [-4.452, -5.508, 11.853], [-6.572, -12.852, 10.23], [-1.908, -16.525, 10.23], [-5.936, -7.344, 10.23], [-1.272, -11.016, 10.23], [-4.24, -14.688, 10.23], [-5.3, -1.836, 10.23], [-0.636, -5.508, 10.23], [-3.604, -9.18, 10.23], [-2.968, -3.672, 10.23], [-6.89, -15.606, 9.367], [-7.95, -2.754, 9.367], [-6.254, -10.098, 9.367], [-9.222, -13.77, 9.367], [-2.65, -0.918, 9.367], [-5.618, -4.59, 9.367], [-8.586, -8.262, 9.367], [-3.922, -11.934, 9.367], [-3.286, -6.426, 9.367], [-5.406, -13.77, 7.783], [-6.466, -0.918, 7.783], [-4.77, -8.262, 7.783], [-7.738, -11.934, 7.783], [-3.074, -15.606, 7.783], [-4.134, -2.754, 7.783], [-7.102, -6.426, 7.783], [-2.438, -10.098, 7.783], [-1.802, -4.59, 7.783], [-3.816, 0.0, 6.977], [-6.784, -3.672, 6.977], [-5.088, -11.016, 6.977], [-8.056, -14.688, 6.977], [-1.484, -1.836, 6.977], [-4.452, -5.508, 6.977], [-7.42, -9.18, 6.977], [-2.756, -12.852, 6.977], [-2.12, -7.344, 6.977]]}}, {"contact_thickness": "10 planes", "contact_strains": [0.0247, 0.0099], "area_A2": 126.12, "weight": 0.5, "values": {"electron_barrier_eV": 0.523, "hole_barrier_eV": 0.912, "work_function_of_slab_underside_eV": 4.038, "vacuum_level_change_on_adding_sheet_eV": 1.515, "rigid_work_of_separation_J_per_m2": 7.137, "spacing_between_outer_planes_A": 1.285}, "largest_force_eV_per_A": 0.022, "structure_from_learned_potential": {"cell_A": [[-7.632, 0.0, 0.0], [-1.908, -16.525, 0.0], [0.0, 0.0, 31.364]], "symbols": ["Sn", "Se", "Se", "Sn", "Se", "Se", "Sn", "Se", "Se", "Sn", "Se", "Se", "Sn", "Se", "Se", "Sn", "Se", "Se", "Sn", "Se", "Se", "Sn", "Se", "Se", "Sn", "Se", "Se", "Sn", "Se", "Se", "Ti", "Ti", "Ti", "Ti", "Ti", "Ti", "Ti", "Ti", "Ti", "Ti", "Ti", "Ti", "Ti", "Ti", "Ti", "Ti", "Ti", "Ti", "Ti", "Ti", "Ti", "Ti", "Ti", "Ti", "Ti", "Ti", "Ti", "Ti", "Ti", "Ti", "Ti", "Ti", "Ti", "Ti", "Ti", "Ti", "Ti", "Ti", "Ti", "Ti", "Ti", "Ti", "Ti", "Ti", "Ti", "Ti", "Ti", "Ti", "Ti", "Ti", "Ti", "Ti", "Ti", "Ti", "Ti", "Ti", "Ti", "Ti", "Ti", "Ti", "Ti", "Ti", "Ti", "Ti", "Ti", "Ti", "Ti", "Ti", "Ti", "Ti", "Ti", "Ti", "Ti", "Ti", "Ti", "Ti", "Ti", "Ti", "Ti", "Ti", "Ti", "Ti", "Ti", "Ti", "Ti", "Ti", "Ti", "Ti", "Ti", "Ti"], "positions_A": [[-17.214, -29.316, 22.245], [-17.306, -27.148, 23.846], [-14.911, -27.696, 18.77], [-13.539, -29.415, 22.167], [-13.46, -27.162, 23.662], [-12.09, -29.266, 18.755], [-15.428, -26.054, 22.214], [-15.308, -23.881, 23.786], [-13.9, -24.5, 19.682], [-17.183, -22.565, 22.371], [-17.251, -20.618, 24.253], [-14.955, -21.516, 18.965], [-11.5, -26.089, 22.157], [-11.514, -23.869, 23.674], [-9.81, -25.551, 18.874], [-13.444, -22.504, 22.4], [-13.401, -20.574, 24.342], [-11.438, -22.381, 19.054], [-15.303, -19.414, 22.842], [-15.34, -17.195, 24.364], [-13.416, -18.428, 19.31], [-11.538, -19.539, 22.692], [-11.516, -17.197, 24.014], [-9.754, -19.014, 19.076], [-13.565, -16.234, 22.554], [-13.461, -13.89, 23.88], [-11.355, -16.042, 19.559], [-9.477, -16.324, 22.489], [-9.649, -13.913, 23.68], [-7.698, -14.941, 18.861], [-1.293, -10.967, 17.614], [-4.114, -14.552, 17.739], [-0.111, -4.894, 17.722], [-3.821, -9.316, 17.776], [-6.628, -12.946, 17.644], [0.048, -0.071, 17.99], [-2.988, -3.789, 17.947], [-6.119, -7.354, 18.025], [-5.693, -2.366, 17.73], [-9.078, -13.934, 16.802], [-2.68, -0.864, 17.287], [-8.871, -7.812, 16.928], [-3.952, -11.921, 16.765], [-6.692, -15.906, 16.812], [-8.369, -2.497, 16.622], [-3.542, -6.583, 17.258], [-6.474, -9.949, 16.82], [-5.356, -4.721, 16.492], [-7.738, -11.934, 15.288], [-3.074, -15.606, 15.288], [-7.102, -6.426, 15.288], [-2.438, -10.098, 15.288], [-5.406, -13.77, 15.288], [-6.466, -0.918, 15.288], [-1.802, -4.59, 15.288], [-4.77, -8.262, 15.288], [-4.134, -2.754, 15.288], [-8.056, -14.688, 14.352], [-1.484, -1.836, 14.352], [-7.42, -9.18, 14.352], [-2.756, -12.852, 14.352], [-3.816, 0.0, 14.352], [-6.784, -3.672, 14.352], [-2.12, -7.344, 14.352], [-5.088, -11.016, 14.352], [-4.452, -5.508, 14.352], [-6.572, -12.852, 12.69], [-1.908, -16.525, 12.69], [-5.936, -7.344, 12.69], [-1.272, -11.016, 12.69], [-4.24, -14.688, 12.69], [-5.3, -1.836, 12.69], [-0.636, -5.508, 12.69], [-3.604, -9.18, 12.69], [-2.968, -3.672, 12.69], [-6.89, -15.606, 11.868], [-7.95, -2.754, 11.868], [-6.254, -10.098, 11.868], [-9.222, -13.77, 11.868], [-2.65, -0.918, 11.868], [-5.618, -4.59, 11.868], [-8.586, -8.262, 11.868], [-3.922, -11.934, 11.868], [-3.286, -6.426, 11.868], [-5.406, -13.77, 10.149], [-6.466, -0.918, 10.149], [-4.77, -8.262, 10.149], [-7.738, -11.934, 10.149], [-3.074, -15.606, 10.149], [-4.134, -2.754, 10.149], [-7.102, -6.426, 10.149], [-2.438, -10.098, 10.149], [-1.802, -4.59, 10.149], [-3.816, 0.0, 9.358], [-6.784, -3.672, 9.358], [-5.088, -11.016, 9.358], [-8.056, -14.688, 9.358], [-1.484, -1.836, 9.358], [-4.452, -5.508, 9.358], [-7.42, -9.18, 9.358], [-2.756, -12.852, 9.358], [-2.12, -7.344, 9.358], [-4.24, -14.688, 7.767], [-5.3, -1.836, 7.767], [-3.604, -9.18, 7.767], [-6.572, -12.852, 7.767], [-1.908, -16.525, 7.767], [-2.968, -3.672, 7.767], [-5.936, -7.344, 7.767], [-1.272, -11.016, 7.767], [-0.636, -5.508, 7.767], [-2.65, -0.918, 7.0], [-5.618, -4.59, 7.0], [-3.922, -11.934, 7.0], [-6.89, -15.606, 7.0], [-7.95, -2.754, 7.0], [-3.286, -6.426, 7.0], [-6.254, -10.098, 7.0], [-9.222, -13.77, 7.0], [-8.586, -8.262, 7.0]]}, "structure_after_dft": {"cell_A": [[-7.632, 0.0, 0.0], [-1.908, -16.525, 0.0], [0.0, 0.0, 31.364]], "symbols": ["Sn", "Se", "Se", "Sn", "Se", "Se", "Sn", "Se", "Se", "Sn", "Se", "Se", "Sn", "Se", "Se", "Sn", "Se", "Se", "Sn", "Se", "Se", "Sn", "Se", "Se", "Sn", "Se", "Se", "Sn", "Se", "Se", "Ti", "Ti", "Ti", "Ti", "Ti", "Ti", "Ti", "Ti", "Ti", "Ti", "Ti", "Ti", "Ti", "Ti", "Ti", "Ti", "Ti", "Ti", "Ti", "Ti", "Ti", "Ti", "Ti", "Ti", "Ti", "Ti", "Ti", "Ti", "Ti", "Ti", "Ti", "Ti", "Ti", "Ti", "Ti", "Ti", "Ti", "Ti", "Ti", "Ti", "Ti", "Ti", "Ti", "Ti", "Ti", "Ti", "Ti", "Ti", "Ti", "Ti", "Ti", "Ti", "Ti", "Ti", "Ti", "Ti", "Ti", "Ti", "Ti", "Ti", "Ti", "Ti", "Ti", "Ti", "Ti", "Ti", "Ti", "Ti", "Ti", "Ti", "Ti", "Ti", "Ti", "Ti", "Ti", "Ti", "Ti", "Ti", "Ti", "Ti", "Ti", "Ti", "Ti", "Ti", "Ti", "Ti", "Ti", "Ti", "Ti", "Ti"], "positions_A": [[-17.244, -29.353, 22.259], [-17.322, -27.16, 23.815], [-14.888, -27.64, 18.774], [-13.523, -29.453, 22.223], [-13.483, -27.198, 23.717], [-12.159, -29.342, 18.744], [-15.418, -26.087, 22.212], [-15.312, -23.903, 23.776], [-13.978, -24.462, 19.624], [-17.19, -22.646, 22.305], [-17.268, -20.657, 24.15], [-14.946, -21.536, 18.96], [-11.562, -26.144, 22.148], [-11.523, -23.913, 23.66], [-9.822, -25.582, 18.869], [-13.446, -22.543, 22.357], [-13.419, -20.567, 24.244], [-11.42, -22.501, 18.997], [-15.334, -19.441, 22.721], [-15.348, -17.247, 24.29], [-13.473, -18.543, 19.447], [-11.544, -19.534, 22.599], [-11.523, -17.214, 23.979], [-9.802, -18.994, 19.104], [-13.569, -16.236, 22.506], [-13.483, -13.918, 23.895], [-11.475, -16.067, 19.54], [-9.487, -16.292, 22.468], [-9.642, -13.927, 23.769], [-7.74, -14.968, 18.819], [-1.337, -10.987, 17.657], [-4.186, -14.626, 17.658], [-0.117, -4.834, 17.763], [-3.808, -9.262, 17.704], [-6.607, -12.952, 17.709], [-0.022, -0.066, 17.951], [-3.041, -3.852, 18.028], [-6.207, -7.324, 17.984], [-5.73, -2.293, 17.774], [-9.097, -13.91, 16.772], [-2.792, -0.949, 17.402], [-8.983, -7.763, 16.998], [-3.974, -11.919, 16.755], [-6.682, -15.84, 16.745], [-8.375, -2.482, 16.606], [-3.686, -6.549, 17.284], [-6.503, -9.973, 16.809], [-5.492, -4.609, 16.496], [-7.738, -11.934, 15.276], [-3.074, -15.606, 15.276], [-7.102, -6.426, 15.276], [-2.438, -10.098, 15.276], [-5.406, -13.77, 15.276], [-6.466, -0.918, 15.276], [-1.802, -4.59, 15.276], [-4.77, -8.262, 15.276], [-4.134, -2.754, 15.276], [-8.056, -14.688, 14.36], [-1.484, -1.836, 14.36], [-7.42, -9.18, 14.36], [-2.756, -12.852, 14.36], [-3.816, 0.0, 14.36], [-6.784, -3.672, 14.36], [-2.12, -7.344, 14.36], [-5.088, -11.016, 14.36], [-4.452, -5.508, 14.36], [-6.572, -12.852, 12.717], [-1.908, -16.525, 12.717], [-5.936, -7.344, 12.717], [-1.272, -11.016, 12.717], [-4.24, -14.688, 12.717], [-5.3, -1.836, 12.717], [-0.636, -5.508, 12.717], [-3.604, -9.18, 12.717], [-2.968, -3.672, 12.717], [-6.89, -15.606, 11.88], [-7.95, -2.754, 11.88], [-6.254, -10.098, 11.88], [-9.222, -13.77, 11.88], [-2.65, -0.918, 11.88], [-5.618, -4.59, 11.88], [-8.586, -8.262, 11.88], [-3.922, -11.934, 11.88], [-3.286, -6.426, 11.88], [-5.406, -13.77, 10.199], [-6.466, -0.918, 10.199], [-4.77, -8.262, 10.199], [-7.738, -11.934, 10.199], [-3.074, -15.606, 10.199], [-4.134, -2.754, 10.199], [-7.102, -6.426, 10.199], [-2.438, -10.098, 10.199], [-1.802, -4.59, 10.199], [-3.816, 0.0, 9.37], [-6.784, -3.672, 9.37], [-5.088, -11.016, 9.37], [-8.056, -14.688, 9.37], [-1.484, -1.836, 9.37], [-4.452, -5.508, 9.37], [-7.42, -9.18, 9.37], [-2.756, -12.852, 9.37], [-2.12, -7.344, 9.37], [-4.24, -14.688, 7.76], [-5.3, -1.836, 7.76], [-3.604, -9.18, 7.76], [-6.572, -12.852, 7.76], [-1.908, -16.525, 7.76], [-2.968, -3.672, 7.76], [-5.936, -7.344, 7.76], [-1.272, -11.016, 7.76], [-0.636, -5.508, 7.76], [-2.65, -0.918, 6.977], [-5.618, -4.59, 6.977], [-3.922, -11.934, 6.977], [-6.89, -15.606, 6.977], [-7.95, -2.754, 6.977], [-3.286, -6.426, 6.977], [-6.254, -10.098, 6.977], [-9.222, -13.77, 6.977], [-8.586, -8.262, 6.977]]}}], "notes_on_the_results": {"notes": ["in the first cell, the contact's top atoms have rearranged, by up to 0.90 Å over the learned potential's relaxation and DFT's, while the slab's underside was held flat, so the barriers and the step in the vacuum level include any change that this makes in the contact", "in the first cell, the atoms of the sheet's lowest plane lie from 0.93 to 1.82 Å over the contact's top plane, and the barriers are means over places that differ by up to 0.13 eV", "in the second cell, the contact's top atoms have rearranged, by up to 0.90 Å over the learned potential's relaxation and DFT's, while the slab's underside was held flat, so the barriers and the step in the vacuum level include any change that this makes in the contact", "in the second cell, the atoms of the sheet's lowest plane lie from 0.94 to 1.82 Å over the contact's top plane, and the barriers are means over places that differ by up to 0.13 eV", "a bond in the sheet has changed by over 10%, so the barriers only say where the free sheet's edges would lie"]}, "run_times": ["starting structure from the learned potential PET-MAD, 2 runs (102 to 120 atoms): 113 to 161 s each on 16 vCPUs (AMD EPYC).", "r²SCAN+rVV10 relaxation in our DFT code, 2 runs (102 to 120 atoms): 1,210 to 1,464 s each on 60 vCPUs (AMD EPYC).", "r²SCAN+rVV10 single point in our DFT code, 2 runs (102 to 120 atoms): 179 to 253 s each on 60 vCPUs (AMD EPYC).", "r²SCAN+rVV10 single points on the whole and its two parts in our DFT code, 2 runs (102 to 120 atoms): 471 to 542 s each on 60 vCPUs (Intel Xeon)."]}